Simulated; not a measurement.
{"formula": "Cs2Ag2ZrTe4", "space_group": "C222", "property": "infrared spectrum", "method": {"name": "r²SCAN+rVV10, from the harmonic vibrations at Γ and the Born charges, with the response to a field in r²SCAN", "program": "dft", "known_error": "In our tests of r²SCAN on 200 measured infrared and Raman lines of 41 crystals, half of the frequencies were within 1.6% and nine in ten within 7%, soft ones worst, but no intensity was compared with a measurement."}, "notes": ["By symmetry, the optical modes are 4A, seen in Raman spectra alone; and 6B1 + 7B2 + 7B3, seen in both Raman and infrared spectra.", "Only a few kinds of bond are examined in naming a mode's motion, so it may also stretch others.", "The lines are at their harmonic, transverse frequencies. Stability away from Γ wasn't calculated. Intensities are areas, averaged over directions and for a mole of the formula as it's written. A relative one has the largest as 100, and is null where symmetry forbids the line. Brackets give the direction of the field that is absorbed. Only the main shares of the kinetic energy are given.", "The values leave out spin–orbit coupling.", "The remaining notes are on the crystal's structure and ground state.", "r²SCAN+rVV10 puts Cu's and Ag's filled d levels too high, so such a compound's gap is typically 0.6 to 1.1 eV too narrow, and can close."], "caution": "Some of these results are doubtful; see the notes after them.", "values": {"infrared_active_lines": 20, "strongest_line_cm-1": 227, "its_intensity_km_per_mol": 129, "total_intensity_km_per_mol": 499, "highest_polar_longitudinal_frequency_cm-1": 237, "lines": [{"frequency_cm-1": 39, "symmetry": "B2 (∥ b)", "relative_intensity": 0, "raman_active": true, "kinetic_energy": "Ag 45%, Te 32%, Cs 23%"}, {"frequency_cm-1": 41, "symmetry": "B3 (∥ a)", "relative_intensity": 6, "raman_active": true, "kinetic_energy": "Cs 54%, Te 23%, Ag 22%"}, {"frequency_cm-1": 48, "symmetry": "B1 (∥ c)", "relative_intensity": 1, "raman_active": true, "kinetic_energy": "Te 50%, Ag 43%"}, {"frequency_cm-1": 48, "symmetry": "B3 (∥ a)", "relative_intensity": 0, "raman_active": true, "kinetic_energy": "Cs 43%, Te 37%, Ag 19%"}, {"frequency_cm-1": 51, "symmetry": "B2 (∥ b)", "relative_intensity": 14, "raman_active": true, "kinetic_energy": "Cs 58%, Te 22%, Ag 20%"}, {"frequency_cm-1": 56, "symmetry": "A", "relative_intensity": null, "raman_active": true, "kinetic_energy": "Cs 95%"}, {"frequency_cm-1": 58, "symmetry": "B1 (∥ c)", "relative_intensity": 17, "raman_active": true, "kinetic_energy": "Cs 67%, Te 21%"}, {"frequency_cm-1": 62, "symmetry": "B3 (∥ a)", "relative_intensity": 13, "raman_active": true, "kinetic_energy": "Cs 77%"}, {"frequency_cm-1": 66, "symmetry": "B2 (∥ b)", "relative_intensity": 26, "raman_active": true, "kinetic_energy": "Cs 80%"}, {"frequency_cm-1": 70, "symmetry": "B2 (∥ b)", "relative_intensity": 7, "raman_active": true, "kinetic_energy": "Te 68%, Zr 18%"}, {"frequency_cm-1": 83, "symmetry": "B3 (∥ a)", "relative_intensity": 10, "raman_active": true, "kinetic_energy": "Te 53%, Ag 35%"}, {"frequency_cm-1": 83, "symmetry": "B1 (∥ c)", "relative_intensity": 9, "raman_active": true, "kinetic_energy": "Te 51%, Ag 39%"}, {"frequency_cm-1": 88, "symmetry": "A", "relative_intensity": null, "raman_active": true, "kinetic_energy": "Te 96%"}, {"frequency_cm-1": 103, "symmetry": "B3 (∥ a)", "relative_intensity": 2, "raman_active": true, "kinetic_energy": "Ag 53%, Te 41%", "motion": "stretches Ag–Te"}, {"frequency_cm-1": 104, "symmetry": "B2 (∥ b)", "relative_intensity": 12, "raman_active": true, "kinetic_energy": "Ag 63%, Te 30%", "motion": "stretches Ag–Te"}, {"frequency_cm-1": 107, "symmetry": "B1 (∥ c)", "relative_intensity": 0, "raman_active": true, "kinetic_energy": "Ag 47%, Te 46%", "motion": "stretches Ag–Te"}, {"frequency_cm-1": 119, "symmetry": "A", "relative_intensity": null, "raman_active": true, "kinetic_energy": "Te 99%", "motion": "stretches Ag–Te"}, {"frequency_cm-1": 124, "symmetry": "B2 (∥ b)", "relative_intensity": 0, "raman_active": true, "kinetic_energy": "Te 63%, Ag 36%", "motion": "stretches Ag–Te"}, {"frequency_cm-1": 125, "symmetry": "B1 (∥ c)", "relative_intensity": 22, "raman_active": true, "kinetic_energy": "Te 58%, Ag 41%", "motion": "stretches Ag–Te"}, {"frequency_cm-1": 127, "symmetry": "B3 (∥ a)", "relative_intensity": 20, "raman_active": true, "kinetic_energy": "Te 57%, Ag 41%", "motion": "stretches Ag–Te"}, {"frequency_cm-1": 158, "symmetry": "A", "relative_intensity": null, "raman_active": true, "kinetic_energy": "Te 100%"}, {"frequency_cm-1": 227, "symmetry": "B3 (∥ a)", "relative_intensity": 100, "raman_active": true, "kinetic_energy": "Zr 71%, Te 27%", "motion": "stretches Zr–Te"}, {"frequency_cm-1": 229, "symmetry": "B2 (∥ b)", "relative_intensity": 43, "raman_active": true, "kinetic_energy": "Zr 67%, Te 31%", "motion": "stretches Zr–Te"}, {"frequency_cm-1": 230, "symmetry": "B1 (∥ c)", "relative_intensity": 82, "raman_active": true, "kinetic_energy": "Zr 70%, Te 29%", "motion": "stretches Zr–Te"}]}, "structure": {"cell": {"a": 6.547, "b": 15.207, "c": 6.543}, "sites": [["Cs", "4k", 0.25, 0.25, 0.2601], ["Ag", "2a", 0, 0, 0], ["Ag", "2c", 0.5, 0, 0.5], ["Zr", "2b", 0, 0.5, 0], ["Te", "8l", 0.2429, 0.3943, 0.7582]], "relaxed_in": "r²SCAN+rVV10", "starting_structure": "a measured one from the Crystallography Open Database"}, "ground_state": {"method": "r²SCAN+rVV10", "program": "dft", "energy_above_hull_meV_per_atom": 0, "magnetic_order": "none"}, "notes_on_the_results": {"notes": ["The second strongest line, at 230 cm⁻¹, is 82% as strong as the strongest, so a small error could make them change places.", "The Born charges, as means over directions and each element's atoms, are 1.44 for Cs, 0.59 for Ag, 1.90 for Zr and −1.49 for Te. A line's dipole needn't follow from the mean Born charges, since their principal values run from 1.19 to 2.38 for Zr and from −2.50 to −0.69 for Te."]}, "run_times": {"this_property": ["r²SCAN+rVV10 finite-difference Γ-point phonons with their ground state (9 atoms, 48 k-points): 58 s on 16 vCPUs (AMD EPYC).", "r²SCAN DFPT permittivity and Born charges with their ground state (9 atoms, 48 k-points, further k-points of its own for the field's response): 34 s on 16 vCPUs (AMD EPYC).", "Together these used 25 vCPU-minutes."]}}